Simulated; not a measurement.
{"defect": "a dangling bond on N, backed by two Si", "passivant": "S in place of the N", "place": "2.5 Å into the amorphous Si₃N₄ from interface 2, the N face, (000-1), of GaN under Si₃N₄", "stack": "Si₃N₄ on the polar faces of GaN", "series": ["one dangling bond's passivants (at H176, a dangling bond on N, backed by two Si) in a stack of Si₃N₄ on the polar faces of GaN, by the passivant", "S in place of the N on the dangling bonds in a stack of Si₃N₄ on the polar faces of GaN"], "model": "The clean cell has 292 atoms and is 11.5 × 11.5 Å in the plane. It repeats 12 Å of GaN and 11 Å of amorphous Si₃N₄, with no vacuum. In the plane the GaN has r²SCAN's lattice constant (a = 3.184 Å). The film is one small network of about 3.0 g/cm³, which stands in for the glass. 10% of its atoms are H, which its band edges and permittivity leave out. Interface 1 has 13 Ga–N bonds to the film. Interface 2 has seven N–Si bonds to the film, with three threefold N atoms left unbonded to it. Both faces' bonding was chosen by counting electrons, to fill every bond and to offset the crystal's polarisation. In r²SCAN the highest filled level, which lies mostly on N in the film, is 0.4 eV over the channel's valence edge. The cell has one twofold N atom, five fourfold N atoms and one fivefold Si atom. The cell is one of 48 networks that were annealed by switching bonds under a model of springs, with 21 H atoms on chosen sorts of site. The learned potential PET-MAD relaxed the lowest, and r²SCAN chose among eight for a low energy, a clean gap, a small field in the channel and a usual density. The cell was aged until 47 anneals and pushes with PET-MAD proposed nothing that r²SCAN put 0.01 eV lower. r²SCAN then relaxed its atoms and its period. A real interface has many local structures, and this is only one.", "method": "Plane-wave PAW DFT in our DFT code, with waves that fade out about a cutoff of 510 eV and end at 561, the one k-point (¼, ¼, ¼) and 0.01 eV of Gaussian smearing. The meta-GGA r²SCAN and the screened hybrid HSE06 each relaxed all the atoms, at a fixed lattice. The learned potential PET-MAD, which knows no charge, relaxed 11 starts of the bare defect and 15 with the passivant, and proposed their forms. Rough neutral single points, and then the relaxed states' orbitals, suggested which charges could be stable with the Fermi level between about 0.1 and 4.8 eV on HSE06's scale below. No charge past ±4 was tried, nor past ±2 in a cell that differs from the clean one only by an O atom or an added H. r²SCAN relaxed the likeliest forms, and any that were built by rule, with the charge +1, 0 or −1 when bare and +4, +2, +1, 0, −1 or −2 with the passivant. HSE06 relaxed the lowest of them, and further starts. Each charge's lowest state was then solved again with a free spin and a search for lower electronic states. A charge counts only if it stays at the defect, and its periodic images are removed by this study's own solution of Komsa and Pasquarello's model for layered dielectrics. The single points are only of the charges that HSE06 holds. So small a cell can't show a shallow level. A layer's band edges are calculated apart, in the same functional on a k-mesh, and lined up by the potential at its inner atoms. They are the bulk material's, and lack a thin layer's confinement, though a monolayer's are those of the lone sheet. A crystal's have r²SCAN's shift from spin–orbit coupling, which nothing else has, and a glass's lie in the tails of its bands. No energy has vibrations or temperature.", "known_errors": "Against 10 measured activation energies of H₂'s reaction with dangling bonds and of the H's loss, with zero-point terms, HSE06 was 0.35 eV off on average (16% of their size). That missed our marks, but beat predicting no change between like cases. The others' mean misses were: HISS 0.36 eV (17%), r²SCAN 0.39 eV (18%). At the Si and Ge of a channel, its barriers counted from H₂ in the gas were on average 0.33 eV too low (21%), and its energies to free an H atom 0.48 eV too high (18%). Some of the measured barriers count from H₂ dissolved in the oxide, which could move that first error by 0.1 eV (6%) either way. Those are all in Si, SiGe, SiC or SiO₂, and no other material's, passivant's or step's energy was checked. r²SCAN's anharmonic X–H stretches were on average 2.6% from 12 measured ones, some of them on free surfaces. That failed our check, as it did no better between like cases than predicting no change. Against 10 measured levels of dangling bonds at Si and SiC under SiO₂, HSE06 was 0.58 eV off on average (28% of the gap). That failed our check, as it did no better between like cases than predicting no change. On Si its +1/0 levels were on average 0.31 eV too low (28%), and its 0/−1 levels 0.13 eV too high (12%). On SiC those of a C adatom over a second-layer C, which may not be the measured centre, were 2.01 eV too high (62%). On the hollow site, which was tried afterwards, its +1/0 level was 0.43 eV too low (13%), and its 0/−1 level 0.92 eV too high (28%). Against 46 measured levels of main-group defects in bulk crystals, placed in the middle of such stacks' channels, HSE06 gave a value for 43, and was 0.13 eV off on average (7% of the gap). That missed our marks, but beat predicting no change between like cases. Against 24 measured levels of transition metals placed likewise, HSE06 was 0.18 eV off on average (13% of the gap). That passed our check. Against 9 measured levels in insulators, which are less surely assigned, HSE06 gave a value for 7, and was 0.54 eV off on average (8% of the insulator's calculated gap), mostly too low. That missed our marks, but beat predicting no change between like cases. Against 36 measured valence offsets at insulators, HSE06 was 0.73 eV off on average (36% of their size), mostly too low. That missed our marks, but beat predicting no change between like cases. HSE06's isotropic hyperfine couplings were a median of 22% from 9 measured ones. That missed our marks, but beat predicting no change between like cases. This stack's HSE06 barrier for holes from amorphous Si₃N₄ into GaN, at its (0001) face, is 0.10 eV (23%) over the median of 4 laboratories' measurements, which span 1.6 eV. This stack's HSE06 barrier for holes from GaN into amorphous Si₃N₄, at its (000-1) face, is 0.51 eV (11% of the latter layer's calculated gap) under the median of 2 laboratories' measurements. At the nitride's K centre (a dangling bond on Si with three N behind it), HSE06 had the neutral's spin on that Si, as measured, at 6 of 6 sites, and the measured negative U at 2 of 6 sites (with no value at 1). The mean of its two levels was 1.22 eV too low (27% of the gap). This is no independent check. A 4×4 k-mesh moved r²SCAN's formation energies of seven defects by up to 0.03 eV (about 1%) in a stack on Si that is 12 Å wide, and a Si vacancy's by 0.18 eV (about 5%) in one of 11 Å. The search for forms had one round unless the method says two, and it can miss a lower one, above all in a glass. After one round, a harder search put some charge over 0.1 eV lower in r²SCAN in 18 of 70 random defects, by 0.55 eV on average (19% of those formation energies) and up to 1.3. After two, a third round did so in 8 of 50 others, by 0.47 eV on average (23% of those formation energies) and up to 1.0. A state with fewer than two unpaired electrons had our DFT code's light search for lower electronic states, and its standard one lowered none of 180 such states. In 139 defects, VASP's r²SCAN levels on the same structures differed by 0.02 eV on average (0.8% of the first layer's HSE06 gap). In 73 cases drawn at random, a wider search from another seed found a passivated form over 0.1 eV lower in r²SCAN for 21, by up to 3.44 eV (74% of its binding energy). In 69 cases, VASP's r²SCAN binding energy on the same structures differed by 0.03 eV on average (0.5%).", "notes": ["Where a charge has rebonded, that goes into its binding and reaction energies too.", "In HSE06 the valence band of amorphous Si₃N₄ reaches into the gap of GaN, to 0.36 eV, so a level or a Fermi level under that lies in that band.", "Bare: The defect may have further levels in its own layer's wider gap, since a charge whose orbital lies in the bands of GaN can't be kept on it here.", "With the passivant: In HSE06's charge +2, −1 and −2 every held start rebonded, so that the defect left the site at which it was made, or spread into the glass. A level to a charge that stayed includes that rearrangement, which needn't be undone when the carrier returns.", "With the passivant: The defect may have further levels in its own layer's wider gap, since a charge whose orbital lies in the bands of GaN can't be kept on it here.", "With the passivant: A level within about 1 eV of an edge of amorphous Si₃N₄ may be that of a carrier which the glass traps by itself, beside the defect.", "With the passivant: At a level outside the gap of GaN, one of the two charges would in time give its carrier to those bands. It stays at the defect here, since this thin cell's gap is wider or its own atoms hold it."], "conventions": "Edges, levels and orbitals count from each functional's own valence edge of GaN, where that layer comes nearest to the bare defect. A built-in field makes that edge vary with depth, which moves any energy that changes the charge. A binding energy is what it takes to remove the passivant, and a reaction energy is negative where passivation gives energy off. A solid element has its r²SCAN structure, a dense k-mesh, and no spin unless it's Cr, Mn, Fe, Co or Ni. An energy at an edge or at mid-gap has the Fermi level there in GaN, and each defect in its lowest held charge. Atoms keep their numbers in the clean stack, added ones follow those, and z runs across the layers. Each near atom is at its periodic image nearest the defect, so a bond may cross the cell's edge. An IAO charge is an atom's charge in our DFT code's intrinsic atomic orbitals.", "band_edges_eV": {"HSE06": {"GaN": {"valence": 0.0, "conduction": 3.21}, "amorphous Si₃N₄": {"valence": 0.36, "conduction": 4.8}}, "HISS": {"GaN": {"valence": 0.0, "conduction": 4.06}, "amorphous Si₃N₄": {"valence": 0.28, "conduction": 5.56}}, "TASK": {"GaN": {"valence": 0.0, "conduction": 3.11}, "amorphous Si₃N₄": {"valence": 0.44, "conduction": 4.96}}, "r²SCAN": {"GaN": {"valence": 0.0, "conduction": 2.36}, "amorphous Si₃N₄": {"valence": 0.44, "conduction": 3.99}}, "G₀W₀ from HSE06, in the bulk crystal, on HSE06's scale, with no like correction to the defect's levels": {"known_error": "G₀W₀'s edges aren't shown to be better than the hybrids'. It has no vertex terms or vibrations, its gap of Si is 1.41 eV, or 26% over the 1.12 measured at room temperature, and a start from r²SCAN made seven crystals' gaps 6 to 15% narrower.", "GaN": {"valence": -0.8, "conduction": 3.11}}}, "reaction_energy_at_mid-gap_eV": {"exchanging atoms with orthorhombic S₈ and N₂ molecules": {"HSE06": -1.39, "HISS": -1.77, "r²SCAN": -1.43}}, "effect on the gap of GaN": {"bare, it has a deep level in the gap; with the passivant, it has a deep level in the gap, with a charge that has rebonded": ["HSE06", "HISS", "TASK", "r²SCAN"]}, "lowest_held_charges_as_the_Fermi_level_rises_through_that_gap": {"bare": {"HSE06": ["+1", "0", "−1"], "HISS": ["+1", "0", "−1"], "TASK": ["+1", "0", "−1"], "r²SCAN": ["+1", "0", "−1"]}, "passivated": {"HSE06": ["+2", "0"], "HISS": ["+2", "+1", "0"], "TASK": ["+2", "+1", "0"], "r²SCAN": ["+2", "+1", "0"]}}, "charge_transition_levels_eV": {"bare": {"+1/0": {"HSE06": 1.91, "HISS": 2.23, "TASK": 1.15, "r²SCAN": 1.13}, "0/−1": {"HSE06": 1.93, "HISS": 2.35, "TASK": 1.66, "r²SCAN": 1.52}}, "passivated": {"+2/+1, which are never the lowest together in HSE06": {"HSE06": 1.46, "HISS": 1.78, "TASK": 0.83, "r²SCAN": 0.73}, "+2/0": {"HSE06": 1.46, "HISS": 1.78, "TASK": 0.87, "r²SCAN": 0.84}, "+1/0, which are never the lowest together in HSE06": {"HSE06": 1.45, "HISS": 1.78, "TASK": 0.91, "r²SCAN": 0.94}, "0/−1, which are never the lowest together in HSE06": {"HSE06": 4.31, "HISS": 4.89, "TASK": 4.21, "r²SCAN": 3.7}, "0/−2": {"HSE06": 4.26, "HISS": 4.8, "TASK": 4.22, "r²SCAN": 3.67}, "−1/−2, which are never the lowest together in HSE06": {"HSE06": 4.2, "HISS": 4.72, "TASK": 4.23, "r²SCAN": 3.63}}}, "agreement_of_the_functionals": {"all_give_the_reaction_with_the_elements_one_sign": true}, "bare_at_mid-gap_in_HSE06": [{"charge": "+1", "net_spin_moment_mu_B": 0, "atoms": [{"atom": "N175", "bonds_angstrom": {"N260": 1.513, "Si209": 1.869, "Si224": 1.944}, "bond_angles_degrees": [105.7, 108.2, 135.1], "iao_charge": -0.7, "iao_charge_in_the_clean_stack": -0.99}], "new_bonds_angstrom": {"N175–N260": 1.51}, "largest_move_of_a_host_atom_angstrom": {"within 5 Å": 0.66, "beyond": 0.18}, "included_correction_for_periodic_images_eV": 0.12}], "passivated_in_HSE06": [{"charge": "+2", "net_spin_moment_mu_B": 0, "atoms": [{"atom": "S293", "bonds_angstrom": {"N260": 1.796, "Si209": 2.149}, "bond_angles_degrees": [97.0], "iao_charge": 0.03}], "new_bonds_angstrom": {"Si209–S293": 2.15, "Si224–N239": 1.87, "N260–S293": 1.8}, "largest_move_of_a_host_atom_angstrom": {"within 5 Å": 1.05, "beyond": 0.29}, "localised_orbitals": [{"eV": 3.25, "spin": "both", "filling": 0.0, "share_on_the_near_atoms": 0.81, "largest_shares": {"S293": 0.34, "N260": 0.19, "Si207": 0.07, "H164": 0.06}}], "included_correction_for_periodic_images_eV": 0.38}, {"charge": "+1", "net_spin_moment_mu_B": 1, "atoms": [{"atom": "S293", "bonds_angstrom": {"Si209": 2.079}, "iao_charge": -0.3}], "new_bonds_angstrom": {"Si209–S293": 2.08, "Si224–N239": 1.88}, "largest_move_of_a_host_atom_angstrom": {"within 5 Å": 1.03, "beyond": 0.31}, "hirshfeld_spins": {"S293": 0.55, "N260": 0.24}, "hyperfine_couplings_MHz": [{"atom": "S293", "isotope": "S-33", "isotropic": 63.4, "principal_values": [-0.1, 1.3, 189.1]}, {"atom": "N260", "isotope": "N-14", "isotropic": 46.3, "principal_values": [31.5, 31.7, 75.9]}, {"atom": "Si209", "isotope": "Si-29", "isotropic": 18.7, "principal_values": [17.0, 19.2, 19.9]}, {"atom": "H164", "isotope": "H-1", "isotropic": -6.1, "principal_values": [-15.9, -12.1, 9.6]}], "localised_orbitals": [{"eV": -0.09, "spin": "up", "filling": 1.0, "share_on_the_near_atoms": 0.73, "largest_shares": {"S293": 0.35, "N260": 0.21}}, {"eV": 2.16, "spin": "down", "filling": 0.0, "share_on_the_near_atoms": 0.91, "largest_shares": {"S293": 0.48, "N260": 0.22}}], "included_correction_for_periodic_images_eV": 0.06}, {"charge": "0", "net_spin_moment_mu_B": 0, "atoms": [{"atom": "S293", "bonds_angstrom": {"Si209": 2.031}, "iao_charge": -0.64}], "new_bonds_angstrom": {"Si209–S293": 2.03, "Si224–N239": 1.91}, "largest_move_of_a_host_atom_angstrom": {"within 5 Å": 0.99, "beyond": 0.32}, "localised_orbitals": [{"eV": 0.57, "spin": "both", "filling": 1.0, "share_on_the_near_atoms": 0.64, "largest_shares": {"S293": 0.41, "N1": 0.13}}, {"eV": 1.01, "spin": "both", "filling": 1.0, "share_on_the_near_atoms": 0.88, "largest_shares": {"S293": 0.56, "N260": 0.1}}], "included_correction_for_periodic_images_eV": -0.01, "near_atoms_angstrom": {"S293": [0.0, 0.0, 0.0], "Si209": [-1.04, -1.6, 0.69], "H164": [1.01, 0.67, 1.69], "Si216": [0.91, 2.15, -1.7], "H162": [-2.04, 1.44, 1.55], "N260": [-2.26, -0.07, -1.88], "N171": [-0.8, 2.14, -1.92], "N254": [-0.07, -3.0, 0.19], "N6": [1.05, 0.74, 2.72], "N3": [-1.15, -1.57, 2.48], "N256": [2.38, 2.05, -0.63], "N288": [1.78, -1.92, -1.94], "N246": [-2.75, -1.85, 0.23], "H172": [-1.15, 2.86, -1.28], "Si224": [1.35, -0.66, -3.07], "Ga21": [0.65, -1.09, 3.18], "Si190": [0.35, -3.11, -1.5]}}, {"charge": "−1", "net_spin_moment_mu_B": 1, "atoms": [{"atom": "S293", "bonds_angstrom": {"Si224": 2.142, "Si216": 2.275}, "bond_angles_degrees": [76.6], "iao_charge": -0.43}, {"atom": "Si209", "bonds_angstrom": {"N246": 1.781, "N254": 1.793, "N3": 1.815}, "bond_angles_degrees": [103.8, 107.3, 111.5], "iao_charge": 0.99, "iao_charge_in_the_clean_stack": 1.45}], "new_bonds_angstrom": {"Si216–S293": 2.27, "Si220–N256": 2.15, "Si224–S293": 2.14}, "largest_move_of_a_host_atom_angstrom": {"within 5 Å": 0.48, "beyond": 0.21}, "hirshfeld_spins": {"Si209": 0.43, "S293": 0.16}, "hyperfine_couplings_MHz": [{"atom": "Si209", "isotope": "Si-29", "isotropic": -1054.9, "principal_values": [-1163.7, -1001.0, -1000.1]}, {"atom": "S293", "isotope": "S-33", "isotropic": 134.3, "principal_values": [122.5, 123.8, 156.5]}, {"atom": "Si216", "isotope": "Si-29", "isotropic": -41.8, "principal_values": [-49.2, -38.2, -37.9]}, {"atom": "N3", "isotope": "N-14", "isotropic": 36.1, "principal_values": [33.7, 34.1, 40.4]}], "localised_orbitals": [{"eV": 0.85, "spin": "up", "filling": 1.0, "share_on_the_near_atoms": 0.76, "largest_shares": {"S293": 0.33, "N171": 0.21, "N288": 0.09}}, {"eV": 0.94, "spin": "down", "filling": 1.0, "share_on_the_near_atoms": 0.81, "largest_shares": {"S293": 0.41, "N171": 0.13, "N288": 0.08}}, {"eV": 2.93, "spin": "up", "filling": 1.0, "share_on_the_near_atoms": 0.74, "largest_shares": {"Si209": 0.37, "S293": 0.2, "N3": 0.06, "N246": 0.06}}], "included_correction_for_periodic_images_eV": 0.12}, {"charge": "−2", "net_spin_moment_mu_B": 0, "atoms": [{"atom": "S293", "bonds_angstrom": {"Si224": 2.088, "Si216": 2.173}, "bond_angles_degrees": [78.8], "iao_charge": -0.42}], "new_bonds_angstrom": {"Si216–S293": 2.17, "Si220–N256": 2.06, "Si224–S293": 2.09}, "largest_move_of_a_host_atom_angstrom": {"within 5 Å": 0.55, "beyond": 0.57}, "localised_orbitals": [{"eV": 1.31, "spin": "both", "filling": 1.0, "share_on_the_near_atoms": 0.79, "largest_shares": {"S293": 0.4, "N171": 0.07, "N256": 0.07, "N288": 0.06}}, {"eV": 3.62, "spin": "both", "filling": 1.0, "share_on_the_near_atoms": 0.71, "largest_shares": {"Si209": 0.4, "S293": 0.14, "N3": 0.07, "N246": 0.06}}], "included_correction_for_periodic_images_eV": 0.45}], "higher_forms_with_the_passivant": {"charge 0": {"HSE06": [{"eV_higher": 0.07, "net_spin_moment_mu_B": 0, "new_bonds_angstrom": {"Si209–S293": 2.14, "Si224–S293": 2.35}}], "r²SCAN": [{"eV_higher": 0.06, "net_spin_moment_mu_B": 0, "new_bonds_angstrom": {"Si209–S293": 2.14, "Si224–S293": 2.36}}]}}, "charges_tried_and_not_held_with_the_passivant": {"r²SCAN": {"+4": "a hole lay in the stack's own filled states, wholly or in part"}}, "run_times": ["r²SCAN relaxation in our DFT code, 7 runs (291 to 292 atoms): 60 to 689 s each on 16 vCPUs (AMD EPYC, Intel Xeon).", "search of the defect's forms with the learned potential PET-MAD, 2 runs (291 atoms): 198 to 273 s each on 16 vCPUs (AMD EPYC, Intel Xeon).", "r²SCAN single point with a search for lower states in our DFT code, 4 runs (291 to 292 atoms): 124 to 299 s each on 16 vCPUs (AMD EPYC, Intel Xeon).", "r²SCAN rough single points on the proposed forms in our DFT code, 4 runs (291 atoms): 93 to 147 s each on 16 vCPUs (AMD EPYC, Intel Xeon).", "r²SCAN relaxation in our DFT code, 13 runs (291 to 292 atoms): 11 to 30 s each on one H100.", "HSE06 relaxation in our DFT code (292 atoms): 520 s on 16 vCPUs (AMD EPYC).", "HSE06 single point with a search for lower states in our DFT code (292 atoms): 599 s on 32 vCPUs (AMD EPYC).", "HSE06 relaxation in our DFT code, 10 runs (291 atoms): 17 to 38 s each on one H100.", "HSE06 single point with a search for lower states in our DFT code, 8 runs (291 atoms): 39 to 56 s each on one H100.", "HISS single point with a search for lower states in our DFT code, 4 runs (291 to 292 atoms): 620 to 1,385 s each on 32 vCPUs (AMD EPYC, Intel Xeon).", "TASK single point with a search for lower states in our DFT code, 4 runs (291 to 292 atoms): 135 to 409 s each on 16 vCPUs (AMD EPYC, Intel Xeon, Intel Xeon 6975P-C).", "r²SCAN single point with a search for lower states in our DFT code, 5 runs (291 atoms): 12 to 36 s each on one H100.", "HISS single point with a search for lower states in our DFT code, 5 runs (291 atoms): 55 to 99 s each on one H100.", "TASK single point with a search for lower states in our DFT code, 5 runs (291 atoms): 13 to 17 s each on one H100."]}